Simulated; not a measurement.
{"formula": "ZrV2Te6", "space_group": "C2/m", "property": "one free layer's structure and bands, and the energy to peel it off the crystal", "method": {"name": "r²SCAN+rVV10", "program": "dft", "known_error": "Layers with moments or a Hubbard U are all but untested against measurement, and in our tests of r²SCAN+rVV10 on others its exfoliation energies lay within the wide scatter of measurements for three crystals and 35% under the one measurement for a fourth, and of gapless layers only graphene has been compared, whose work function it put 0.3 eV too low."}, "notes": ["Energies are for each Å² that the layer has in the crystal.", "The layer's values leave out spin–orbit coupling.", "The free layer keeps the order of spins that it has within the crystal, and no other was tried.", "r²SCAN can give a metal moments that the real one lacks, so the layer's may be false, and so may the bands that it has with them.", "The shortest contact between the crystal's layers is Te–Te.", "The layer was relaxed with about 14 Å of vacuum between its images, keeping its symmetry, and wasn't tested for distortions or unstable vibrations. Its cell is converged to about 0.3% by its stress, with any steps made between relaxations in fixed cells.", "The space group and the ground state are the bulk crystal's, as are the sizes of the errors in the later notes, though their warnings about the method hold for the layer too.", "The remaining notes are on the crystal's structure and ground state.", "r²SCAN+rVV10 can give a metal moments that are too large, or that the real one lacks, and can choose the wrong order."], "caution": "Some of these results are doubtful; see the notes after them.", "structure": {"free_layer": {"layer_group_in_its_standard_setting": "p-1", "cell": {"a": 3.741, "b": 9.927, "gamma": 100.23}, "columns": ["element", "x", "y", "height_Å", "moment_within_its_sphere_μB"], "atoms": [["Zr", 0.0, 0.0, 0.0, 0.02], ["V", 0.3437, 0.6584, -0.017, 1.62], ["V", 0.6563, 0.3416, 0.017, 1.62], ["Te", 0.559, 0.1222, -1.81, -0.05], ["Te", 0.8915, 0.7648, -1.735, -0.11], ["Te", 0.2165, 0.4437, -1.708, -0.14], ["Te", 0.7835, 0.5563, 1.708, -0.14], ["Te", 0.1085, 0.2352, 1.735, -0.11], ["Te", 0.441, 0.8778, 1.81, -0.05]], "relaxed_in": "r²SCAN+rVV10"}, "bulk_crystal": {"cell": {"a": 14.754, "b": 3.743, "c": 9.378, "beta": 106.87}, "sites": [["Zr", "2a", 0, 0, 0], ["V", "4i", 0.3447, 0, 0.6809], ["Te", "4i", 0.0211, 0, 0.3162], ["Te", "4i", 0.2979, 0, 0.3732], ["Te", "4i", 0.3502, 0, 0.9752]], "relaxed_in": "r²SCAN+rVV10", "starting_structure": "a calculated one from the Alexandria database"}}, "values": {"exfoliation_energy_meV_per_Å2": null, "exfoliation_energy_without_relaxing_the_layer_meV_per_Å2": 25.9, "layer_band_gap_eV": null, "layer_spacing_in_the_crystal_Å": 6.55, "shortest_contact_between_layers_Å": 3.64}, "ground_state": {"method": "r²SCAN+rVV10", "program": "dft", "energy_above_hull_meV_per_atom": 90, "magnetic_order": "ferromagnetic", "kind_of_order_is_decided_in_this_method": false}, "notes_on_the_results": {"notes": ["As the free layer relaxes it breaks or forms bonds (V–V goes from 4.16 to 3.54 Å), so it's no longer the crystal's layer. So the relaxed layer's figures are unreliable, and none is given as a value. Its structure is given as its runs left it.", "By an estimate from runs of rigid layers, the crystal would gain 0.3 meV/Å² by sliding its layers to another stacking.", "The remaining notes are on the crystal's structure and ground state.", "The magnetic order is undecided, since the lowest states are too close to rank with confidence."]}, "run_times": {"this_property": ["r²SCAN+rVV10 single point, 11 runs (9 atoms, spin-polarised): from 24 s (90 k-points, cell with vacuum) to 96 s (900 k-points) on 16 vCPUs, summing to 11 min.", "r²SCAN+rVV10 relaxation in a fixed cell, 6 runs (9 atoms, 90 k-points, spin-polarised, cell with vacuum): from 22 s (4 steps) to 90 s (13 steps) on 16 vCPUs, summing to 4.3 min.", "r²SCAN+rVV10 single point with band energies (9 atoms, 90 k-points, bands at 206 k-points, spin-polarised, cell with vacuum): 60 s on 16 vCPUs (AMD EPYC).", "Together these used 4.4 vCPU-hours."]}}